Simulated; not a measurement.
{"formula": "Mg30CoCrO32", "space_group": "P4/mmm", "property": "band gap", "method": {"name": "HSE06, without phonons or spin–orbit coupling", "program": "dft", "known_error": "In our tests on 44 magnetic insulators of 3d metals, HSE06 missed the measured gap, mostly an edge of absorption, by 0.7 eV on average, and was usually too wide."}, "notes": ["Whether the gap is direct is left open, since the calculated cell is nearly 32 copies of a smaller one, whose bands it folds together.", "The remaining notes are on the crystal's structure and ground state.", "r²SCAN+U can choose the wrong magnetic order, or give one to a crystal that really has none."], "caution": "The crystal's structure or ground state is in some doubt; see the notes after the results.", "values": {"band_gap_eV": 1.8, "gap_type": null, "least_direct_gap_eV": null, "sizes_of_the_largest_moments_within_atomic_spheres_μB": {"Cr": 2.49, "Co": 1.86}}, "structure": {"cell": {"a": 8.418, "c": 8.413}, "sites": [["Mg", "1a", 0, 0, 0], ["Mg", "1c", 0.5, 0.5, 0], ["Mg", "2e", 0, 0.5, 0.5], ["Mg", "2f", 0, 0.5, 0], ["Mg", "4j", 0.2487, 0.2487, 0], ["Mg", "4k", 0.2452, 0.2452, 0.5], ["Mg", "8s", 0.2468, 0, 0.2522], ["Mg", "8t", 0.2475, 0.5, 0.2491], ["Co", "1b", 0, 0, 0.5], ["Cr", "1d", 0.5, 0.5, 0.5], ["O", "2g", 0, 0, 0.2382], ["O", "2h", 0.5, 0.5, 0.2577], ["O", "4i", 0, 0.5, 0.2497], ["O", "4l", 0.2525, 0, 0], ["O", "4m", 0.264, 0, 0.5], ["O", "4n", 0.2527, 0.5, 0], ["O", "4o", 0.2596, 0.5, 0.5], ["O", "8r", 0.2507, 0.2507, 0.2507]], "relaxed_in": "r²SCAN+U (U = 2.3 eV on Co and 1 eV on Cr)", "starting_structure": "a calculated one from the Materials Project"}, "ground_state": {"method": "r²SCAN+U", "program": "dft", "energy_above_hull_meV_per_atom": 29, "band_gap_eV": 0.98, "magnetic_order": "ferromagnetic", "kind_of_order_is_decided_in_this_method": false}, "notes_on_the_results": {"notes": ["The remaining notes are on the crystal's structure and ground state.", "The lowest calculated mixture of competing phases rests on the fitted energy of Co, with which that metal's compounds are usually off by 0.1 eV for each of its atoms, and seldom by over 0.3. Alloys and other metal-rich compounds of Co are left out in r²SCAN+U, and one of them might lower the mixture.", "The magnetic order is undecided, since the lowest states are too close to rank with confidence."]}, "run_times": {"this_property": ["HSE06 single point with band energies (64 atoms, 8 k-points, bands at 3 k-points, spin-polarised): 1.9 min on 32 vCPUs (Intel Xeon)."]}}